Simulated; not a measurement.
{"formula": "Hf2BSb", "space_group": "P6_3/mmc", "property": "optical response and colour of a metal", "method": {"name": "r²SCAN", "program": "dft", "known_error": "In our tests on 21 metals, its reflectance near 633 nm missed the measured one by 4 percentage points in the median, but by 19 to 28 in copper, TiN and AuAl₂, and in an earlier test by 38 in VN."}, "notes": ["The spectrum is that of independent particles, without local fields or spin–orbit coupling. The free electrons' damping isn't calculated, but taken as 0.1 eV. The transitions between bands are smeared by 0.1 eV, and their lifetimes, which would smooth peaks and dips, are left out.", "A reflectance is a flat surface's at normal incidence, and the colour is that of its mirror reflection in daylight. They and ε are means over polarisations. The film is free-standing and has that mean ε, and the sunlight is AM1.5G. The sphere is far smaller than the wavelength, and a value for a range is a mean over photon energy.", "The lowest plasmon is taken as the first energy at which ε₁ rises through zero with an ε₂ under 2, or under 5 if that zero is sharp. The strongest peak of energy loss can lie far higher. Over 8 eV ε₁ often grazes zero, so the plasmon can be many eV wide, and another zero could have counted. Its energy hasn't been tested against measurement."], "structure": {"cell": {"a": 3.512, "c": 13.801}, "sites": [["Hf", "4f", "1/3", "2/3", 0.5907], ["B", "2a", 0, 0, 0], ["Sb", "2c", "1/3", "2/3", 0.25]], "relaxed_in": "r²SCAN", "starting_structure": "a calculated one from the Open Quantum Materials Database"}, "values": {"unscreened_plasma_energy_of_free_electrons_eV": 4.68, "polarisation_of_plasmon_and_onset": "none, as they are those of the mean ε", "lowest_plasmon_eV": 18.36, "interband_onset_eV": null, "reflectance_percent": {"450 nm": 40, "550 nm": 56, "633 nm": 56, "650 nm": 56}, "permittivity_at_633_nm": {"ε1": -3.2, "ε2": 20}, "interband_ε2": {"0.5 eV": 17, "0.75 eV": 27, "1 eV": 28, "1.25 eV": 27, "1.5 eV": 27, "2 eV": 19, "3 eV": 10, "5 eV": 11}, "plasmonic_quality_−ε1/ε2_at_633_nm": 0.16, "colour_CIELAB": {"L*": 79, "a*": -4, "b*": 14, "C*": 14}, "sunlight_absorbed_by_an_opaque_piece_percent": 45, "daylight_through_a_10_nm_film_percent": 29, "width_of_hyperbolic_range_eV": 0.0, "absorption_of_a_small_sphere_in_water_um2_per_um3": {"400 to 700 nm": 19, "700 to 1350 nm": 5.2}, "mean_interband_ε2_from_800_to_2500_nm": 26}, "ground_state": {"method": "r²SCAN", "program": "dft", "energy_above_hull_meV_per_atom": 69, "magnetic_order": "none"}, "notes_on_the_results": {"notes": ["The free electrons' plasma energy is 4.68 eV (4.7 across c and 4.6 along c). The mean ε₁ first rises through zero at 1.01 eV, but with an ε₂ of 30 that is too damped to count as a plasmon. The lowest zero that is sharp, or has little loss, is the plasmon at 18.36 eV.", "Up to 8 eV, the mean ε₂ of the transitions between bands has local peaks of 29 at 0.9 eV and 12 at 4.5 eV. It is already over 1 at 0.3 eV, the lowest energy that is looked at, so no onset is given. A clear window, in which it stays under 1 just above the plasmon, is looked for only where the plasmon lies under 5 eV.", "At 633 nm, by axis, ε is −8.0 + 22i across c and 6.3 + 14i along c. Depending on the polarisation, it reflects 63% across c and 42% along c, a contrast of 21 points.", "The absorption of a small sphere of it in water has no strong, clear peak between 0.5 and 5 eV, but rises to 44 μm² per μm³ by 5 eV. The sphere's plasmon needs ε₁ near −3.5 and a small ε₂.", "From 1.34 eV to 2.81 eV, ε₁ is negative for one polarisation and positive for another, and that is the widest of several such stretches. But to count as hyperbolic it has to be larger in size than ε₂ in both, and no such range is 0.05 eV wide. Within that stretch it comes nearest at 2.12 eV, where ε is −9.1 + 18i across c and 7.0 + 14i along c."]}, "run_times": {"this_property": ["r²SCAN single point with independent-particle optics (8 atoms, 576 k-points, 135 bands, k·p interpolation between the k-points): 54 s on 4 vCPUs (AMD EPYC)."]}}